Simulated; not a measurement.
{"formula": "C16H28N2O4", "space_group": "P-1", "property": "electric field gradients and quadrupole couplings", "method": {"name": "r²SCAN+rVV10", "program": "dft", "known_error": "In our tests on 74 crystals, 83 quadrupole couplings of various elements lay typically 10% from the measured ones, and within 25% four times in five, though small ones can be far off."}, "notes": ["The gradients are for atoms at rest. Vzz is the tensor's principal value of largest size. A coupling is the size of eQVzz/h, for the isotope's tabulated quadrupole moment Q (Stone, IAEA, INDC(NDS)-0833, 2021). A site's number counts its element's sites in the structure's order.", "Our tests had no ²H, and no ¹⁴N in a molecule. Where water or a CH₃, NH₃ or NH₄ group turns, a measured coupling is an average, and can be far smaller.", "The remaining notes are on the crystal's structure and ground state.", "In a crystal of molecules, the gap in r²SCAN+rVV10 was typically 35 to 45% narrower than by G₀W₀ in our tests."], "caution": "Some of these results are doubtful; see the notes after them.", "structure": {"cell": {"a": 6.816, "b": 7.242, "c": 9.404, "alpha": 105.78, "beta": 105.08, "gamma": 106.12}, "sites": [["C", "2i", 0.0197, 0.4028, 0.302], ["C", "2i", 0.0403, 0.9578, 0.7754], ["C", "2i", 0.0652, 0.8849, 0.2328], ["C", "2i", 0.2328, 0.2788, 0.4748], ["C", "2i", 0.3383, 0.1207, 0.4762], ["C", "2i", 0.4012, 0.5468, 0.1096], ["C", "2i", 0.4478, 0.6753, 0.0267], ["C", "2i", 0.4534, 0.3698, 0.084], ["H", "2i", 0.0475, 0.6116, 0.821], ["H", "2i", 0.0606, 0.271, 0.8207], ["H", "2i", 0.116, 0.6248, 0.654], ["H", "2i", 0.119, 0.9794, 0.8992], ["H", "2i", 0.1127, 0.2569, 0.5334], ["H", "2i", 0.1387, 0.5602, 0.3723], ["H", "2i", 0.1679, 0.9804, 0.723], ["H", "2i", 0.179, 0.895, 0.1685], ["H", "2i", 0.309, 0.2649, 0.2187], ["H", "2i", 0.3569, 0.4357, 0.5393], ["H", "2i", 0.323, 0.5838, 0.1944], ["H", "2i", 0.4143, 0.1326, 0.5972], ["H", "2i", 0.4114, 0.8149, 0.0485], ["H", "2i", 0.4653, 0.1466, 0.4237], ["O", "2i", 0.1799, 0.9154, 0.3925], ["O", "2i", 0.4119, 0.2391, 0.1614], ["N", "2i", 0.1247, 0.2537, 0.3098]], "relaxed_in": "r²SCAN+rVV10", "starting_structure": "a measured one from the Crystallography Open Database"}, "values": {"sites": {"C1": {"Vzz_1e21_V_per_m2": 2.52, "asymmetry": 0.09}, "C2": {"Vzz_1e21_V_per_m2": 2.32, "asymmetry": 0.23}, "C3": {"Vzz_1e21_V_per_m2": 3.7, "asymmetry": 0.25}, "C4": {"Vzz_1e21_V_per_m2": 2.34, "asymmetry": 0.22}, "C5": {"Vzz_1e21_V_per_m2": 3.69, "asymmetry": 0.2}, "C6": {"Vzz_1e21_V_per_m2": 1.9, "asymmetry": 0.28}, "C7": {"Vzz_1e21_V_per_m2": 2.06, "asymmetry": 0.21}, "C8": {"Vzz_1e21_V_per_m2": -3.12, "asymmetry": 0.13}, "H1": {"Vzz_1e21_V_per_m2": 2.74, "asymmetry": 0.06, "isotope": "2H", "quadrupole_coupling_size_MHz": 0.19, "highest_NQR_line_MHz": 0.145}, "H2": {"Vzz_1e21_V_per_m2": 2.69, "asymmetry": 0.07, "isotope": "2H", "quadrupole_coupling_size_MHz": 0.186, "highest_NQR_line_MHz": 0.143}, "H3": {"Vzz_1e21_V_per_m2": 2.64, "asymmetry": 0.07, "isotope": "2H", "quadrupole_coupling_size_MHz": 0.182, "highest_NQR_line_MHz": 0.14}, "H4": {"Vzz_1e21_V_per_m2": 2.66, "asymmetry": 0.05, "isotope": "2H", "quadrupole_coupling_size_MHz": 0.184, "highest_NQR_line_MHz": 0.14}, "H5": {"Vzz_1e21_V_per_m2": 2.53, "asymmetry": 0.06, "isotope": "2H", "quadrupole_coupling_size_MHz": 0.175, "highest_NQR_line_MHz": 0.133}, "H6": {"Vzz_1e21_V_per_m2": 2.69, "asymmetry": 0.06, "isotope": "2H", "quadrupole_coupling_size_MHz": 0.186, "highest_NQR_line_MHz": 0.142}, "H7": {"Vzz_1e21_V_per_m2": 2.59, "asymmetry": 0.06, "isotope": "2H", "quadrupole_coupling_size_MHz": 0.179, "highest_NQR_line_MHz": 0.137}, "H8": {"Vzz_1e21_V_per_m2": 2.6, "asymmetry": 0.07, "isotope": "2H", "quadrupole_coupling_size_MHz": 0.18, "highest_NQR_line_MHz": 0.138}, "H9": {"Vzz_1e21_V_per_m2": 2.15, "asymmetry": 0.2, "isotope": "2H", "quadrupole_coupling_size_MHz": 0.148, "highest_NQR_line_MHz": 0.119}, "H10": {"Vzz_1e21_V_per_m2": 2.7, "asymmetry": 0.05, "isotope": "2H", "quadrupole_coupling_size_MHz": 0.186, "highest_NQR_line_MHz": 0.142}, "H11": {"Vzz_1e21_V_per_m2": 2.89, "asymmetry": 0.08, "isotope": "2H", "quadrupole_coupling_size_MHz": 0.2, "highest_NQR_line_MHz": 0.153}, "H12": {"Vzz_1e21_V_per_m2": 2.74, "asymmetry": 0.08, "isotope": "2H", "quadrupole_coupling_size_MHz": 0.19, "highest_NQR_line_MHz": 0.146}, "H13": {"Vzz_1e21_V_per_m2": 2.85, "asymmetry": 0.07, "isotope": "2H", "quadrupole_coupling_size_MHz": 0.197, "highest_NQR_line_MHz": 0.151}, "H14": {"Vzz_1e21_V_per_m2": 2.57, "asymmetry": 0.07, "isotope": "2H", "quadrupole_coupling_size_MHz": 0.177, "highest_NQR_line_MHz": 0.136}, "O1": {"Vzz_1e21_V_per_m2": -18.8, "asymmetry": 0.88, "isotope": "17O", "quadrupole_coupling_size_MHz": 11.6, "highest_NQR_line_MHz": 3.14}, "O2": {"Vzz_1e21_V_per_m2": 14.8, "asymmetry": 0.63, "isotope": "17O", "quadrupole_coupling_size_MHz": 9.15, "highest_NQR_line_MHz": 2.57}, "N": {"Vzz_1e21_V_per_m2": -9.51, "asymmetry": 0.03, "Vzz_axis": "at 70° to its shortest bond (to C)", "isotope": "14N", "quadrupole_coupling_size_MHz": 4.7, "highest_NQR_line_MHz": 3.56}}}, "ground_state": {"method": "r²SCAN+rVV10", "program": "dft", "energy_above_hull_meV_per_atom": 166, "magnetic_order": "none"}, "notes_on_the_results": {"notes": ["By Löwdin's projections, N's p orbital along the axis of Vzz holds 1.61 electrons, and the two across it 1.15 each on average. These counts move charge from anions to cations, so they compare only between sites with like neighbours, and to about 0.03 electron. In our tests such counts followed large changes of a gradient, but not always those of about 10%.", "Where the asymmetry is near 1, Vzz's sign and axis say little.", "The remaining notes are on the crystal's structure and ground state.", "Its volume ends 6% smaller than in the measured structure from which it began. The calculation leaves out thermal and zero-point expansion."]}, "run_times": {"this_property": ["r²SCAN+rVV10 single point with electric field gradients (50 atoms, 120 k-points): 17 s on 16 vCPUs (AMD EPYC).", "r²SCAN+rVV10 single point (50 atoms, 120 k-points): 26 s on 16 vCPUs (AMD EPYC).", "Together these used 11 vCPU-minutes."]}}